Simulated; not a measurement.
{"formula": "Ta3Ge", "space_group": "I-4", "property": "pair of antisites", "of": {"defect": "Ge and Ta on each other's sites", "charge": 0}, "method": {"name": "r²SCAN supercell, relaxed in a fixed cell", "program": "dft", "known_error": "It wasn't checked against measurement; in seven tests a larger cell changed it by up to 0.34 eV, and may change it by more where the two atoms aren't neighbours or leave their sites."}, "notes": ["Two nearby atoms of unlike elements, from among Ge and Ta, were exchanged in a supercell of 48 atoms that repeats every 10.4 Å, and all atoms were relaxed in the fixed cell.", "An element's sites are numbered in the order in which the structure lists them.", "The values leave out spin–orbit coupling.", "The remaining notes are on the crystal's structure and ground state.", "A real form can lie above another if it is made at high pressure or temperature. DFT can also misrank two forms, as r²SCAN puts rutile above anatase, and hcp Co above bcc."], "values": {"energy_to_exchange_two_nearby_atoms_eV": 2.92}, "structure": {"cell": {"a": 10.354, "c": 5.157}, "sites": [["Ta", "8g", 0.0152, 0.1441, 0.2404], ["Ta", "8g", 0.084, 0.5986, 0.0205], ["Ta", "8g", 0.1893, 0.7151, 0.4903], ["Ge", "8g", 0.0271, 0.2093, 0.7366]], "relaxed_in": "r²SCAN", "starting_structure": "a calculated one from the Materials Project"}, "ground_state": {"method": "r²SCAN", "program": "dft", "energy_above_hull_meV_per_atom": 19, "magnetic_order": "none"}, "notes_on_the_results": {"notes": ["The cheapest pair is Ge–Ta2 (2.62 Å), whose exchange takes 2.92 eV.", "The mean distance to the atoms that were nearest to each site goes from 2.69 to 2.84 Å with Ta on Ge's site (8 Ta and 1 Ge, which end at 2.60 to 3.11 Å) and from 2.74 to 2.67 Å with Ge on Ta2's site (3 Ta and 1 Ge, which end at 2.60 to 2.77 Å). The distances that shorten by 0.4 Å or more, to under 3.6 Å, are 1 Ta–Ta from 4.30 to 3.46 Å and 1 Ge–Ta from 3.73 to 3.21 Å. One Ta atom moves by 0.7 Å.", "A learned potential (PET-OMat) gave DFT its first guesses, and found no other low minimum by pushing the atoms around this pair, leaving aside any in which it goes back. Also relaxed: Ge–Ta2 (2.72 Å), 0.07 eV higher; Ge–Ta3 (2.69 Å), 0.60 eV higher; Ge–Ta3 (2.62 Å), 0.73 eV higher. Part of that comparison is only on the relaxation's coarser k-points. Further pairs were relaxed only with that potential, which puts Ge–Ta3 (2.92 Å), Ge–Ta1 (2.68 Å), Ge–Ta1 (2.62 Å) and Ge–Ta1 (2.65 Å) higher, though it can misrank them.", "The remaining notes are on the crystal's structure and ground state.", "The crystal lies 19 meV per atom above another structure of this formula, one from the Materials Project in space group P4_2/n."]}, "run_times": {"this_property": ["The learned potential PET-OMat, relaxations of a supercell with an antisite pair (48 atoms, 8 defect positions): 35 s on 16 vCPUs (AMD EPYC).", "r²SCAN relaxation in a fixed cell, 5 runs (48 atoms, 3×3×3 k-mesh): from 87 s (6 steps) to 3.6 min (8 steps) on 16 vCPUs, summing to 10 min.", "r²SCAN single point, 11 runs: from 93 s (16 atoms, 600 k-points) to 4.2 min (48 atoms, 200 k-points) on 16 vCPUs (AMD EPYC), summing to 26 min.", "r²SCAN single point (16 atoms, 81 k-points): 18 s on 4 vCPUs (AMD EPYC).", "Together these used 9.7 vCPU-hours.", "Its runs, timed or not, include those on the perfect crystal."]}}